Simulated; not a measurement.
{"subject": "A step of wet etching: the Sc–O bond of Sc(OH)F(H₂O)–OSc(OH)₂(H₂O), attacked in water by OH⁻, with 3 further water molecules", "context": "The cluster is a free molecule that stands for one site of Sc₂O₃, with no lattice to hold it. A metal starts with at most four neighbours here, fewer than it has in many solids, and so may react far more easily than its film. Its levels include its uptake of water, which is taken to be fast, so they aren't like for like with a nonmetal's. It can take up only the case's own few waters, which it shares with any second metal, so it may still have too few. The etchant is met in TMAH, KOH and ammonia baths. Clusters and etchants are crossed systematically, so this needn't be a workable etch, and one step's rate isn't a film's etch rate.", "cluster_smiles": "[OH][Sc]([OH])(<-[OH2])[O:2][Sc:1]([OH])(<-[OH2])[F]", "etchant_smiles": "[OH-:3]", "numbered_atoms": "1 is the centre, 2 leaves it, and 3 or an atom like it attacks. Protons on N, O, S and halogens are free to move, so the names are of the starting forms.", "total_charge": -1, "method": {"search": "A learned potential (OrbMol-v2), with a correction for the solvent that we fitted to DFT, searched at random for the complexes, intermediates and saddles, with protons passing directly or by way of the other molecules. It kept only paths on which the named etchant breaks the named bond, though a water may bind the centre too, and which leave the cluster's other bonds whole. So an attack by another of the molecules, on another bond or on a capping group may be faster. It also left out structures with a further bridge to a metal, which can be much lower. Most of that search ran on a quicker network that we taught to copy the potential, which then refined the lowest. A second search tried more of the waters on each metal, and other ways of sharing them and their protons, at the minima and saddles of the likelier paths, and a third did so again at those that then seemed to decide the barrier. DFT converged those that seemed clearly lower, and ωB97M-V chose among them. B3LYP-D4 binds each of a metal's ligands about 10 kJ/mol more weakly than ωB97M-V. That, and its liking for H₃O⁺, were then allowed for in choosing those forms, the paths and the side wells. All structures are closed shells, so no path by way of radicals, or of the solid's own electrons and holes, was searched.", "structures_and_vibrations": "B3LYP-D4 in PySCF, in a C-PCM continuum of water with SMD's radii (but at least 2 Å for metals), then converged the lowest candidates, followed each saddle downhill to both its ends by relaxations in short steps, and gave the vibrations, by differences of its forces. Its basis is def2-SVP on H to F, and def2-TZVP on heavier atoms without the main groups' f functions, with diffuse functions on N, chalcogens and halogens. Every structure, vibration and energy here is from DFT or beyond. ", "energies": "Final energies are single points by PySCF, in the def2-TZVPD basis with density fitting, in SMD's continuum of water at 25 °C, with SMD18's radii for Br and I and at least 2 Å for each metal. Elements past Kr have def2's scalar-relativistic core potentials, and there is no other relativity, no spin–orbit coupling and no counterpoise correction. The second continuum is C-PCM, with 1.2 times the van der Waals radii (1.32 Å for H, and at least 2.4 Å for metals) and no surface tensions. The values in a vacuum are on the same structures. There most ions with two or more negative charges don't bind their last electrons, which only the basis holds in. CCSD(T) is a composite estimate of its basis limit in a vacuum, with ωB97M-V's solvation energy added: Hartree–Fock in quadruple zeta, MP2's correlation extrapolated from triple and quadruple zeta (both by PySCF), and Psi4's DLPNO-CCSD(T) less its local MP2 in triple zeta, with its normal cut-offs, but for a tight one on pairs and looser ones on triples. The bases are jun-cc-pV(n+d)Z for H, B to F and Al to Cl, cc-pwCVnZ for the d block, and aug-cc-pwCVnZ less its highest diffuse shell for the heavier p block, with core potentials from Cu on. The d block's outer cores and the heavier p block's d shells are correlated, and other cores are frozen. On 14 small reactions of ours, the local approximation was 0.014 eV (0.6% of their mean size) from canonical CCSD(T) on average, and at most 0.04 eV (3%), and bound every complex a little too weakly.", "charges_and_bond_orders": "Charges, Wiberg's bond orders (both in intrinsic atomic orbitals) and frontier levels are ωB97M-V's in SMD. Atoms are numbered by their lines in that point's own structure, and angles are in degrees.", "free_energies": "A free energy adds to each method's energy the zero-point and thermal terms of a rigid rotor and harmonic oscillator, with Grimme's free-rotor entropy for soft modes, at 1 mol/L. Each state is the lowest arrangement that was found for it, with no symmetry number or entropy of conformers, so values are for one bond. Changes of conformer and of hydrogen bonds, the moves of protons away from an intermediate's centre or within the reactants' and products' complexes, and a metal's uptake of water are all taken to be fast.", "barriers_and_rates": "The barrier is the largest rise in free energy along the path, from the separate reactants, their complex, or any intermediate that is reached before that rise's top. B3LYP-D4, with estimated thermal terms, judges which minima off the path are so reached. But where such a minimum seemed deep enough to raise the barrier, and its way in lay within about 30 kJ/mol of that top, ωB97M-V at 25 °C settles it for all methods. Every method's barrier is along the path that is lowest by ωB97M-V, which needn't be its own lowest. Rates are Eyring's, with no tunnelling or recrossing. The continuum is that of pure water at 25 °C at every temperature, which is a rough stand-in for a hot or concentrated bath, and its own entropy is counted in the energy. Bringing molecules together costs a gas's entropy here, so a barrier from the separate reactants probably grows too fast with temperature, by roughly 15 kJ/mol in 100 K, and these rates give no reliable activation energy."}, "known_errors": "These calculations missed their check against measurements, in every method. On 31 measured rates of molecules in water, ωB97M-V's barriers are 13 kJ/mol (17%) off on average, which is over a hundredfold in rate. It orders 49 of 53 clearly different pairs of molecules' rates rightly, but its differences are about as far off as the measured ones are large. Against 19 etch rates of Si, Ge and their compounds, each taken as one site's barrier, it's 27 kJ/mol (30%) off, and orders only 16 of 21 clear pairs rightly, so it doesn't predict selectivities. Its 22 activation energies are 30 kJ/mol (51%) too low on average. No molecule tested an oxidation, fluoride's attack on Si, or any bond of Si or Ge but Si–O, and nothing tested HfO₂, ZrO₂, a low-k film or any III–V compound but AlN. For metals, ωB97M-V's barriers are 15 kJ/mol (29%) too low on average for eight exchanges on dissolved Al and Ga. Against nine etch rates of metals' oxides they are 44 (54%) too low, and order only 8 of 14 clear pairs rightly. Water's own path also runs in such a bath, so a barrier above water's doesn't mean that this etchant slows the step. In our own tests, three new searches in place of the one, with an earlier and less thorough way of following them up, moved 102 barriers by 4 kJ/mol (6%) on average, 13 of them by over 10, and by at most 26. Converging and vibrating the structures again in a triple-zeta basis on every atom moved 21 smaller cases' barriers by 1.2 kJ/mol (1.4%) on average, and by at most 4. The forces leave out the grid's response. Adding it, on a finer grid, moved 34 structures' free energies by 0.3 kJ/mol on average (0.4% of a typical barrier), and by at most 3.", "separate_reactants": {"about": "The zero of every level is the cluster alone at 1 mol/L, and the etchant together with its waters at 1 mol/L, each in the continuum. The cluster's form has OH(Sc) and OH(Sc)(Sc) in place of the named form's O(Sc)(Sc) and OH₂(Sc), since none was found that is clearly lower by ωB97M-V. Its metal has taken up no more water there, so the other levels include any that it then binds.", "cluster": {"centre": "Sc6", "centre's_charge": 1.51, "centre's_neighbours": [{"atoms": "Sc6–O5", "group": "OH(Sc), which leaves", "length_ang": 2.064, "bond_order": 0.48, "charge": -0.85, "hydrogen_bonds_accepted": 0}, {"atoms": "Sc6–O7", "group": "OH", "length_ang": 1.941, "bond_order": 0.8, "charge": -0.92, "hydrogen_bonds_accepted": 0, "angle_from_the_leaving_atom": 111}, {"atoms": "Sc6–O8", "group": "OH", "length_ang": 2.0, "bond_order": 0.62, "charge": -0.88, "hydrogen_bonds_accepted": 1, "angle_from_the_leaving_atom": 102}, {"atoms": "Sc6–F9", "group": "F", "length_ang": 1.921, "bond_order": 0.65, "charge": -0.63, "hydrogen_bonds_accepted": 0, "angle_from_the_leaving_atom": 110}], "highest_filled_eV": -10.914, "lowest_empty_eV": 0.464, "imaginary_modes_counted_as_real_per_cm": ["29i"]}, "etchant_with_its_waters": {"molecules": "OH⁻ + 3 H₂O", "highest_filled_eV": -9.85}}, "mechanism": "hydrolysis, in which the metal's uptake of water isn't counted as a step of its own", "lowest_path_found": [{"point": "the reactants' complex", "molecules": "Sc₂H₁₂O₉F⁻ + H₂O", "free_energy_at_25_C_kJ_per_mol": {"ωB97M-V": -97.7, "PBE0-D3(BJ)": -74.4, "r²SCAN-D4": -93.6, "LC-ωPBE-D3(BJ)": -81.1, "ωB97M-V in C-PCM": -132.1}, "energy_without_thermal_terms_by_ωB97M-V_kJ_per_mol": -193.1, "centre": "Sc6", "centre's_charge": 1.34, "centre's_neighbours": [{"atoms": "Sc6–O5", "group": "OH(Sc), which leaves", "length_ang": 2.154, "bond_order": 0.39, "charge": -0.87, "hydrogen_bonds_accepted": 0}, {"atoms": "Sc6–O7", "group": "OH₂", "length_ang": 2.3, "bond_order": 0.26, "charge": -0.75, "hydrogen_bonds_accepted": 0, "angle_from_the_leaving_atom": 88}, {"atoms": "Sc6–O8", "group": "OH", "length_ang": 2.064, "bond_order": 0.54, "charge": -0.91, "hydrogen_bonds_accepted": 1, "angle_from_the_leaving_atom": 91}, {"atoms": "Sc6–F9", "group": "F", "length_ang": 1.976, "bond_order": 0.58, "charge": -0.66, "hydrogen_bonds_accepted": 0, "angle_from_the_leaving_atom": 166}, {"atoms": "Sc6–O10", "group": "OH₂", "length_ang": 2.273, "bond_order": 0.28, "charge": -0.74, "hydrogen_bonds_accepted": 0, "angle_from_the_leaving_atom": 81}, {"atoms": "Sc6–O13", "group": "OH", "length_ang": 2.009, "bond_order": 0.7, "charge": -0.96, "hydrogen_bonds_accepted": 0, "angle_from_the_leaving_atom": 94}]}, {"point": "saddle 1", "what": "Between the two ends of its descents, Sc6–O5 breaks.", "unstable_mode_per_cm": "74i", "that_mode_mostly_changes": ["O5–Sc6"], "free_energy_at_25_C_kJ_per_mol": {"ωB97M-V": -64.2, "PBE0-D3(BJ)": -39.3, "r²SCAN-D4": -61.5, "LC-ωPBE-D3(BJ)": -47.8, "ωB97M-V in C-PCM": -98.2}, "energy_without_thermal_terms_by_ωB97M-V_kJ_per_mol": -146.4, "centre": "Sc6", "centre's_charge": 1.38, "centre's_neighbours": [{"atoms": "Sc6–O5", "group": "OH(Sc), which leaves", "length_ang": 3.112, "bond_order": 0.06, "charge": -0.86, "hydrogen_bonds_accepted": 1}, {"atoms": "Sc6–O7", "group": "OH", "length_ang": 2.085, "bond_order": 0.49, "charge": -0.92, "hydrogen_bonds_accepted": 1, "angle_from_the_leaving_atom": 86}, {"atoms": "Sc6–O8", "group": "OH", "length_ang": 2.046, "bond_order": 0.56, "charge": -0.91, "hydrogen_bonds_accepted": 1, "angle_from_the_leaving_atom": 85}, {"atoms": "Sc6–F9", "group": "F", "length_ang": 1.982, "bond_order": 0.56, "charge": -0.67, "hydrogen_bonds_accepted": 0, "angle_from_the_leaving_atom": 77}, {"atoms": "Sc6–O10", "group": "OH₂", "length_ang": 2.241, "bond_order": 0.29, "charge": -0.77, "hydrogen_bonds_accepted": 0, "angle_from_the_leaving_atom": 53}, {"atoms": "Sc6–O13", "group": "OH", "length_ang": 1.981, "bond_order": 0.76, "charge": -0.93, "hydrogen_bonds_accepted": 0, "angle_from_the_leaving_atom": 164}], "other_imaginary_modes_counted_as_real_per_cm": ["64i"]}, {"point": "the products' complex", "molecules": "ScH₉O₆ + ScH₅O₄F⁻", "free_energy_at_25_C_kJ_per_mol": {"ωB97M-V": -77.7, "PBE0-D3(BJ)": -53.5, "r²SCAN-D4": -73.0, "LC-ωPBE-D3(BJ)": -61.0, "ωB97M-V in C-PCM": -111.2}, "energy_without_thermal_terms_by_ωB97M-V_kJ_per_mol": -156.2, "centre": "Sc6", "centre's_charge": 1.4, "centre's_neighbours": [{"atoms": "Sc6–O5", "group": "OH₂(Sc), which leaves", "length_ang": 3.745, "bond_order": 0, "charge": -0.75, "hydrogen_bonds_accepted": 0}, {"atoms": "Sc6–O7", "group": "OH₂", "length_ang": 2.235, "bond_order": 0.3, "charge": -0.77, "hydrogen_bonds_accepted": 0}, {"atoms": "Sc6–O8", "group": "OH", "length_ang": 2.008, "bond_order": 0.69, "charge": -0.97, "hydrogen_bonds_accepted": 0}, {"atoms": "Sc6–F9", "group": "F", "length_ang": 1.967, "bond_order": 0.59, "charge": -0.66, "hydrogen_bonds_accepted": 0}, {"atoms": "Sc6–O10", "group": "OH", "length_ang": 2.044, "bond_order": 0.55, "charge": -0.92, "hydrogen_bonds_accepted": 1}, {"atoms": "Sc6–O13", "group": "OH", "length_ang": 2.04, "bond_order": 0.56, "charge": -0.91, "hydrogen_bonds_accepted": 1}]}], "barrier": {"at_25_C_kJ_per_mol": {"ωB97M-V": 33.5, "PBE0-D3(BJ)": 35.1, "r²SCAN-D4": 32.2, "LC-ωPBE-D3(BJ)": 33.2, "ωB97M-V in C-PCM": 33.9}, "range_over_the_methods_kJ_per_mol": 2.9, "that_range_as_percent_of_ωB97M-V's_barrier": 9, "by_ωB97M-V_it_runs": "from the reactants' complex to saddle 1", "its_parts_by_ωB97M-V_kJ_per_mol": {"energy_in_a_vacuum": 80.3, "the_continuum": -33.6, "zero_point_energy": -9.6, "thermal_enthalpy": 2.4, "minus_T_times_entropy": -6.0}, "the_same_rise_by_the_structures'_B3LYP-D4_kJ_per_mol": 36.7}, "rates": [{"celsius": 25, "barrier_by_ωB97M-V_kJ_per_mol": 33.5, "log10_of_the_rate_per_second_with_1_mol_per_L_of_etchant": {"ωB97M-V": 6.9, "PBE0-D3(BJ)": 6.6, "r²SCAN-D4": 7.2, "LC-ωPBE-D3(BJ)": 7.0, "ωB97M-V in C-PCM": 6.8}}, {"celsius": 80, "barrier_by_ωB97M-V_kJ_per_mol": 32.7, "log10_of_the_rate_per_second_with_1_mol_per_L_of_etchant": {"ωB97M-V": 8.0, "PBE0-D3(BJ)": 7.8, "r²SCAN-D4": 8.2, "LC-ωPBE-D3(BJ)": 8.1, "ωB97M-V in C-PCM": 8.0}}], "net_reaction": {"about": "That bond's reaction with the neutral reagent, between separate molecules in the continuum with no explicit water, each at 1 mol/L but for water, which is pure. The form of [OH][Sc]([OH])(<-[OH2])[O][Sc]([OH])(<-[OH2])[F] that is used has OH(Sc) and OH(Sc)(Sc) in place of the named form's O(Sc)(Sc) and OH₂(Sc), since none was found that is clearly lower by ωB97M-V. Against eight measured equilibria, ωB97M-V's net reactions are 28 kJ/mol (109%) too favourable for the four in which HF replaces a borate's OH, and 6 (47%) off on average for the rest.", "smiles": "O + [OH][Sc]([OH])(<-[OH2])[O][Sc]([OH])(<-[OH2])[F] >> [OH][Sc]([OH])(<-[OH2])[F] + [OH][Sc]([OH])([OH])<-[OH2]", "free_energy_at_25_C_kJ_per_mol": {"ωB97M-V": 36.4, "PBE0-D3(BJ)": 42.9, "r²SCAN-D4": 40.1, "LC-ωPBE-D3(BJ)": 40.8, "CCSD(T)": 39.9, "ωB97M-V in C-PCM": 42.6}, "energy_without_thermal_terms_by_ωB97M-V_kJ_per_mol": 64.9}, "starts_in_the_search": 11883, "series": ["M(OH)F(H₂O)–OM(OH)₂(H₂O), in which what changes is the element M", "Sc(OH)F(H₂O)–OSc(OH)₂(H₂O) with each etchant"], "structures_ang": {"the separate cluster": ["O 1.640 -1.200 -2.056", "Sc 1.354 0.301 -0.871", "O 2.395 1.868 -1.293", "O 1.647 -0.334 1.131", "O -0.656 0.709 -0.773", "Sc -1.919 0.126 0.752", "O -3.377 -0.952 0.058", "O -0.684 -0.930 1.917", "F -2.550 1.676 1.696", "H 2.375 -1.368 -2.662", "H 3.114 1.994 -1.928", "H 2.114 0.226 1.771", "H 0.742 -0.618 1.553", "H -4.328 -0.797 0.132", "H -1.057 1.171 -1.527", "H -0.810 -1.872 2.100"], "the reactants' complex": ["O 0.143 -1.694 2.141", "Sc 1.525 -0.315 1.039", "O 2.515 1.175 0.067", "O 1.678 -1.743 -0.391", "O -0.251 0.741 0.790", "Sc -2.042 0.050 -0.187", "O -0.715 -1.382 -1.402", "O -2.194 -1.542 1.117", "F -3.448 -0.427 -1.491", "O -1.352 1.560 -1.740", "O 1.267 1.793 -2.155", "O 2.742 -0.461 2.619", "O -3.228 1.352 0.781", "H -0.368 1.657 -1.901", "H 3.479 1.180 -0.001", "H 2.343 -1.625 -1.084", "H -1.759 1.470 -2.615", "H -1.126 -2.245 -1.556", "H -2.856 -1.456 1.818", "H 3.560 0.053 2.657", "H 0.218 -1.576 -1.062", "H 1.508 2.702 -2.385", "H 1.783 1.582 -1.311", "H 0.408 -2.620 2.244", "H -0.107 1.688 0.655", "H -0.817 -1.696 1.766", "H -2.907 1.780 1.586"], "saddle 1": ["O -0.748 -1.765 -0.268", "Sc -0.970 -0.351 1.455", "O -0.894 -1.893 2.733", "O -1.382 1.147 -0.155", "O 1.023 0.084 1.285", "Sc 2.111 0.297 -1.622", "O 0.286 1.203 -2.066", "O 1.242 -1.538 -1.879", "F 3.662 -0.415 -0.613", "O 2.145 1.897 -0.053", "O -3.180 -0.909 1.016", "O -1.550 1.082 2.746", "O 3.126 0.798 -3.249", "H 1.527 2.624 -0.222", "H -1.029 -1.770 3.683", "H -1.540 2.058 0.130", "H 1.683 1.282 0.635", "H -0.713 1.193 -0.948", "H 1.815 -2.314 -1.803", "H -1.890 0.841 3.618", "H -0.164 0.859 -2.851", "H -3.679 -1.235 1.782", "H -3.721 -0.195 0.643", "H 0.036 -1.695 -0.925", "H 1.674 -0.487 1.717", "H -1.533 -1.989 -0.788", "H 2.663 1.191 -4.002"], "the products' complex": ["O -0.815 -1.559 -0.045", "Sc -1.277 -0.013 1.505", "O -3.098 -0.870 1.569", "O -1.555 1.376 0.031", "O 0.912 0.428 1.401", "Sc 1.789 0.430 -2.240", "O -0.306 1.206 -2.180", "O 1.808 1.131 -4.121", "F 3.649 -0.209 -2.246", "O 2.012 1.633 -0.603", "O -0.389 -1.665 2.879", "O -1.446 1.151 3.128", "O 0.972 -1.402 -1.870", "H 2.911 1.874 -0.341", "H -3.632 -0.829 2.374", "H -1.663 2.304 0.282", "H 1.357 0.908 0.616", "H -0.822 1.279 -1.289", "H 2.583 0.967 -4.675", "H -2.273 1.201 3.626", "H -0.932 0.861 -2.833", "H -0.730 -1.666 3.787", "H -0.502 -2.575 2.561", "H -0.098 -1.504 -0.778", "H 1.541 -0.238 1.714", "H -1.559 -2.052 -0.417", "H 1.562 -2.169 -1.836"]}, "run_times": ["search by a learned potential (OrbMol-v2) plus a model of solvation (27 atoms): 585 s on 32 vCPUs (AMD EPYC).", "convergence of saddles, with the descents to their ends, by B3LYP-D4 in C-PCM water, in PySCF, 2 runs (27 atoms): 721 to 753 s each on 16 vCPUs (AMD EPYC).", "relaxation of the lowest candidates by B3LYP-D4 in C-PCM water, in PySCF, 3 runs (27 atoms): 448 to 701 s each on 16 vCPUs (AMD EPYC, Intel Xeon).", "search by a learned potential (OrbMol-v2) plus a model of solvation, 7 runs (11 to 27 atoms): 80 to 782 s each on 16 vCPUs (AMD EPYC, Intel Xeon).", "vibrations by B3LYP-D4 in C-PCM water, in PySCF, 4 runs (27 atoms): 609 to 925 s each on 32 vCPUs (AMD EPYC).", "def2-TZVPD single points in PySCF, in four functionals in SMD water, and in ωB97M-V also in C-PCM and a vacuum, 5 runs (27 atoms): 909 to 1,060 s each on 8 vCPUs (AMD EPYC, Intel Xeon).", "relaxation of the lowest candidates by B3LYP-D4 in C-PCM water, in PySCF, 2 runs (16 atoms): 301 to 351 s each on 8 vCPUs (AMD EPYC).", "vibrations by B3LYP-D4 in C-PCM water, in PySCF, 2 runs (16 atoms): 289 to 435 s each on 16 vCPUs (AMD EPYC, Intel Xeon).", "def2-TZVPD single points in PySCF, in four functionals in SMD water, and in ωB97M-V also in C-PCM and a vacuum, 6 runs (3 to 16 atoms): 18 to 655 s each on 4 vCPUs (AMD EPYC).", "relaxation of the lowest candidates by B3LYP-D4 in C-PCM water, in PySCF, 4 runs (3 to 11 atoms): 17 to 136 s each on 4 vCPUs (AMD EPYC).", "vibrations by B3LYP-D4 in C-PCM water, in PySCF, 4 runs (3 to 11 atoms): 7 to 135 s each on 4 vCPUs (AMD EPYC).", "search by a learned potential (OrbMol-v2) plus a model of solvation, 3 runs (3 to 10 atoms): 10 to 259 s each on 4 vCPUs (AMD EPYC)."]}